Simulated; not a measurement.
{"formula": "CaTiSiO5", "space_group": "C2/c", "property": "the elastic constants, and the bulk, shear and Young's moduli", "method": {"name": "small strains, starting from the crystal as relaxed in r²SCAN+D3", "program": "our DFT code", "run_in": "r²SCAN+D3", "as_run": ["Our DFT code strained the relaxed crystal, in r²SCAN+D3."], "by_quantity": ["bulk modulus: r²SCAN+D3, Hill's mean"], "in_general": "The cell is strained slightly along each independent direction, its atoms are relaxed, and the elastic constants are read from the stresses, in the ground state's own method and magnetic order. The moduli are Hill's means for a dense polycrystal at 0 K. They say how a perfect crystal gives at first, and nothing of when it yields or breaks. Our DFT code, VASP or ABINIT gives the forces and stresses, and our own scripts fit the constants to them. Outside our DFT code they also relax the atoms, and they correct VASP's stress for its cutoff."}, "notes": ["Our DFT code strained the relaxed crystal, in r²SCAN+D3."], "values": {"bulk_modulus_in_GPa": 139, "shear_modulus_in_GPa": 74, "Young's_modulus_in_GPa": 188}, "structure": {"cell": {"a": 6.538, "b": 8.678, "c": 7.006, "beta": 113.67}, "sites": [["Ca", "4e", 0, 0.3304, 0.25], ["Ti", "4a", 0, 0, 0], ["Si", "4e", 0, 0.6813, 0.25], ["O", "4e", 0, 0.0711, 0.25], ["O", "8f", 0.1029, 0.2122, 0.6174], ["O", "8f", 0.1847, 0.4348, 0.9121]], "relaxed_in": "r²SCAN+D3", "starting_structure": "a calculated one from the Materials Project"}, "notes_on_the_results": {"notes": ["Elastic constants in GPa (atoms relaxed under strains of about 1%, x along a and y in the plane of a and b): C₁₁ = 218, C₁₂ = 82.0, C₁₃ = 66.5, C₂₂ = 337, C₂₃ = 92.6, C₃₃ = 260, C₄₄ = 51.6, C₅₅ = 107, C₆₆ = 69.4, C₁₅ = 50.2, C₂₅ = 8.4, C₃₅ = −17.8, C₄₆ = 29.0.", "A polycrystal, by Hill's mean: bulk modulus 139 GPa, shear modulus 73.7 GPa, Young's modulus 188 GPa, Poisson's ratio 0.28."]}, "run_times": {"this_calculation": ["Our DFT code, r²SCAN+D3 relaxation in a fixed cell for the elastic constants, 9 runs (16 atoms, 96 k-points): from 8 s to 31 s (both of those: 5 steps) on 16 vCPUs, summing to 2.2 min."]}}